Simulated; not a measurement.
{"formula": "Nd3MnAlS7", "space_group": "P6_3", "property": "magnetic ordering temperature, exchange couplings and magnons", "method": {"name": "r²SCAN linear response, with a classical Monte Carlo", "program": "Our DFT code and UppASD 6.0.2"}, "notes": ["These values belong to the calculated collinear order, which may well not be the real one, and another order would have others.", "The spins are turned slightly, with all the electrons free to relax, and the energy is mapped on E = −Σ J e·e over pairs of unit vectors, so a positive J favours parallel spins.", "The magnons are from linear spin-wave theory without anisotropy.", "The Curie–Weiss temperature is much rougher than an ordering temperature, and can have the wrong sign where couplings compete.", "A coupling's neighbours are the number of such pairs that an atom of its first site has, on average.", "With the same couplings, quantum spins S would have mean-field and Curie–Weiss temperatures (S + 1)/S times as large as these classical ones.", "The remaining notes are on the crystal's structure and ground state.", "Nd is calculated as trivalent, with its 4f electrons held in the core, so their moment and levels are left out. Its PAW file is pslibrary's, regenerated with an added f projector that was set by agreement with VASP.", "r²SCAN can choose the wrong magnetic order, or give one to a crystal that really has none."], "caution": "Some of these results are doubtful; see the notes after them.", "values": {"neel_temperature_without_4f_moments_K": null, "mean_field_temperature_without_4f_moments_K": 344, "curie_weiss_temperature_without_4f_moments_K": -354, "model_keeps_the_order": true, "magnon_bandwidth_meV": 36, "fastest_magnon_speed_km_per_s": 17, "slowest_magnon_speed_km_per_s": 1.4, "mean_spins_with_what_they_induce_μB": {"Mn": 4.93}, "chief_couplings": [{"pair": "Mn–Mn", "distance_Å": 3.07, "neighbours": 2, "spins": "opposed", "J_meV": -44.8}, {"pair": "Mn–Mn", "distance_Å": 6.15, "neighbours": 2, "spins": "parallel", "J_meV": -0.6}, {"pair": "Mn–Mn", "distance_Å": 9.22, "neighbours": 2, "spins": "opposed", "J_meV": -0.19}, {"pair": "Mn–Mn", "distance_Å": 10.47, "neighbours": 12, "spins": "opposed", "J_meV": -0.03}]}, "structure": {"cell": {"a": 10.009, "c": 6.146}, "sites": [["Nd", "6c", 0.1466, 0.3774, 0], ["Mn", "2a", 0, 0, 0.3016], ["Al", "2b", "1/3", "2/3", 0.4213], ["S", "2b", "1/3", "2/3", 0.783], ["S", "6c", 0.0951, 0.2373, 0.565], ["S", "6c", 0.0981, 0.5776, 0.2735]], "relaxed_in": "r²SCAN", "starting_structure": "a calculated one from the Materials Project"}, "ground_state": {"method": "r²SCAN", "program": "our DFT code", "energy_above_hull_meV_per_atom": 0, "magnetic_order_without_4f_moments": "antiferromagnetic"}, "notes_on_the_results": {"notes": ["In this calculation it is an insulator. The 4f spins of Nd are left out, since those electrons are held in the core. So these results are for the other spins alone. In the real crystal the 4f spins couple to those, which can change the order, its temperature and its magnons, most where the other spins' own couplings are weak.", "All of one atom's couplings add up to: Mn +88.9 meV. In such a sum each counts as positive where it favours this order. The model fades them out between 7 and 14 Å, and each sum is of the faded ones, though the chief couplings are given whole. In the model, parallel spins lie 90 meV per spin above this order, with the structure held.", "In the model this order is stable against every small turn, so no spiral, canting or other order lies lower.", "In a classical Monte Carlo (UppASD) it orders at 20 K, against 344 K in mean field. Its couplings of over a twentieth of the strongest join the spins only into chains. The Monte Carlo's figure then rests on what little holds the order together, and on the shape of the sample that was simulated, so it isn't given as a value. Whether and where the real crystal orders would also depend on quantum fluctuations and on the anisotropy, which is left out.", "The response is on a k-mesh of 45 points, with a smearing of 0.05 eV.", "For Cr, Mn, Fe and Ni, r²SCAN's couplings are usually too strong (judging by Alaei et al., arXiv:2504.15764). Classical spins order too low, which partly hides that in the temperature.", "The remaining notes are on the crystal's structure and ground state.", "Without a U, the gap in r²SCAN of a compound with moments on an open d shell can be several times too narrow."]}, "run_times": {"this_property": ["Our DFT code, r²SCAN single point (24 atoms, 45 k-points, spin-polarised, light settings): 16 s on 16 vCPUs (AMD EPYC).", "Our DFT code, r²SCAN single point with exchange couplings (24 atoms, 45 k-points, spin-polarised): 6.4 min on 16 vCPUs (Intel Xeon).", "UppASD, classical Heisenberg Monte Carlo temperature scan with the model's ground state and spin waves (2 spins and 50 couplings per cell, supercells of some thousands of spins): 2.3 min on 2 vCPUs (AMD EPYC).", "Together these used 1.9 vCPU-hours."]}}